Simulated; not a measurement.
{"material": "amorphous Al₀.₉Ge₀.₁O₁.₅₅ on Ge", "family": "amorphous insulators on silicon, germanium and other cubic channels", "design": {"channel": "Ge", "host": "Al", "guest": "Ge", "share": 0.1, "nitrogen": 0}, "what": "one periodic stack of amorphous Al₀.₉Ge₀.₁O₁.₅₅ and Ge(001), with two interfaces", "formula": "Al54Ge94O109", "method": "A stack is periodic, with two abrupt interfaces on Ge(001), and has no native oxide, interlayer, hydrogen or fixed charge. The insulator has just enough extra anions to take the electrons of the faces' cut bonds. The insulator was melted and quenched between the faces by the learned potential PET-MAD, with every mass set to 25 u, under restraints that keep the channel whole, its back bonds free of anions, the anions apart and the film unpolarised. Then r²SCAN relaxed it for up to about eight steps at one k-point, with the channel's inner planes held, and lined up the two sides by the potentials at their atoms. The insulator's edges are medians over 6 cells of the glass alone, which PET-MAD quenched and r²SCAN relaxed. They are from PBE0 with 1/ε∞ of exact exchange, in one snapshot of PET-MAD's zero-point and 300 K vibrations. The channel's edges are HSE06's at r²SCAN's lattice, with the valence edge raised as spin–orbit coupling raises r²SCAN's. The code is our DFT code, but for the channel's lattice and spin–orbit shift and the glass's ε∞, which are VASP's.", "check_against_measurements": {"summary": "This method failed its check, against internal photoemission from one group on 12 channels and photoemission from seven groups on silicon. Between channels, a change in the insulator's conduction edge over the channel's valence edge was 0.68 eV off (root mean square), where 0.5 was allowed and predicting no change gives 0.70. A change of insulator was 0.69 eV off for electrons, against 0.64, and 0.87 for holes, against 0.92. Without silica, both were about twice as far off as predicting no change. Against internal photoemission, the conduction edges of insulators other than silica lay 0.5 eV too low on silicon, on average, and 0.5 eV too high on germanium. Barriers for holes were 0.7 eV too high on average, and Al₂O₃'s and HfO₂'s on silicon 0.9 to 2.3 eV too high. Nine of the alloy channels weren't compared, SiGe among them. The channel's gap, which the barrier for electrons subtracts, is unchecked, as are the density, the permittivity and the bonds.", "properties": {}}, "caveats": ["The potential feels no long-range field, and it sets where the ions near the interface end up, and so the interface's dipole. Melting eight pairs again in r²SCAN moved their mean barriers by up to 0.7 eV, and the standard errors leave that out.", "A stack has a gap if r²SCAN gives it over 0.3 eV at its one k-point. The others are averaged in, and the mean is unsound if they are the majority.", "By our own rule, a cell is partly crystallised if its cations' strongest Bragg peak is over half a perfect crystal's. Glassy ones have 0.15 to 0.4 of it, and some lie between.", "The hybrid's gaps of these glasses can miss those of real films by about 2 eV either way. Silica's is 9.9 eV against a measured 8.9 (Afanas'ev and Stesmans, 2000)."], "against_photoemission": "This very pair wasn't compared. In the check's Al₂O₃ on Ge, the insulator's conduction edge over the channel's valence edge is 0.58 eV above one group's measured value, and the barrier for holes is 0.48 eV above what follows from that group's gap of the insulator. This design may miss by another amount.", "this_stack": {"electron_barrier_ev": 2.788, "hole_barrier_ev": 3.604, "r2scan_gap_at_one_k_point_ev": 0.856}, "mean_of_all_stacks": {"electron_barrier_ev": 2.369, "hole_barrier_ev": 4.023, "percent_with_a_gap": 90.0}, "partly_crystallised": false, "strongest_bragg_peak_of_the_cations": 0.144, "mean_atom_of_the_channel_faces": {"bonds_to_insulator_anions": 2.062, "bonds_to_insulator_cations": 0.062, "bonds_along_the_face": 0.0, "share_with_under_four_bonds": 0.0}, "largest_force_left_ev_angstrom": 0.114, "quench_ps": 13.8, "structure_from_learned_potential": {"lattice_angstrom": [[11.361, 0.0, 0.0], [0.0, 11.361, 0.0], [0.0, 0.0, 31.596]], "sites_fractional": [["Ge", 0.9886, 0.9821, 0.4433], ["Ge", 0.2807, 0.266, 0.4469], ["Ge", 0.9821, 0.4555, 0.4525], ["Ge", 0.2272, 0.7169, 0.4624], ["Ge", 0.5035, 0.0052, 0.4438], ["Ge", 0.7485, 0.2604, 0.4624], ["Ge", 0.4928, 0.4739, 0.4482], ["Ge", 0.7714, 0.7658, 0.441], ["Ge", 0.1319, 0.372, 0.4043], ["Ge", 0.3718, 0.1195, 0.4005], ["Ge", 0.1337, 0.8588, 0.4083], ["Ge", 0.3691, 0.6197, 0.4102], ["Ge", 0.6292, 0.3606, 0.4043], ["Ge", 0.8675, 0.1323, 0.4055], ["Ge", 0.6292, 0.8807, 0.4005], ["Ge", 0.8863, 0.612, 0.4059], ["Ge", 0.0015, 0.2471, 0.3602], ["Ge", 0.2436, 0.9927, 0.3602], ["Ge", 0.0027, 0.7461, 0.3609], ["Ge", 0.2486, 0.5047, 0.3604], ["Ge", 0.4986, 0.2468, 0.3587], ["Ge", 0.7553, 0.0049, 0.3579], ["Ge", 0.4966, 0.7464, 0.3624], ["Ge", 0.7499, 0.4969, 0.3612], ["Ge", 0.125, 0.125, 0.3146], ["Ge", 0.375, 0.375, 0.3146], ["Ge", 0.125, 0.625, 0.3146], ["Ge", 0.375, 0.875, 0.3146], ["Ge", 0.625, 0.125, 0.3146], ["Ge", 0.875, 0.375, 0.3146], ["Ge", 0.625, 0.625, 0.3146], ["Ge", 0.875, 0.875, 0.3146], ["Ge", 0.0, 0.0, 0.2697], ["Ge", 0.25, 0.25, 0.2697], ["Ge", 0.0, 0.5, 0.2697], ["Ge", 0.25, 0.75, 0.2697], ["Ge", 0.5, 0.0, 0.2697], ["Ge", 0.75, 0.25, 0.2697], ["Ge", 0.5, 0.5, 0.2697], ["Ge", 0.75, 0.75, 0.2697], ["Ge", 0.125, 0.375, 0.2247], ["Ge", 0.375, 0.125, 0.2247], ["Ge", 0.125, 0.875, 0.2247], ["Ge", 0.375, 0.625, 0.2247], ["Ge", 0.625, 0.375, 0.2247], ["Ge", 0.875, 0.125, 0.2247], ["Ge", 0.625, 0.875, 0.2247], ["Ge", 0.875, 0.625, 0.2247], ["Ge", 0.0, 0.25, 0.1798], ["Ge", 0.25, 0.0, 0.1798], ["Ge", 0.0, 0.75, 0.1798], ["Ge", 0.25, 0.5, 0.1798], ["Ge", 0.5, 0.25, 0.1798], ["Ge", 0.75, 0.0, 0.1798], ["Ge", 0.5, 0.75, 0.1798], ["Ge", 0.75, 0.5, 0.1798], ["Ge", 0.125, 0.125, 0.1348], ["Ge", 0.375, 0.375, 0.1348], ["Ge", 0.125, 0.625, 0.1348], ["Ge", 0.375, 0.875, 0.1348], ["Ge", 0.625, 0.125, 0.1348], ["Ge", 0.875, 0.375, 0.1348], ["Ge", 0.625, 0.625, 0.1348], ["Ge", 0.875, 0.875, 0.1348], ["Ge", 0.0096, 0.994, 0.0875], ["Ge", 0.2451, 0.2492, 0.0911], ["Ge", 0.9959, 0.5069, 0.089], ["Ge", 0.2507, 0.7555, 0.0883], ["Ge", 0.5046, 0.9975, 0.0895], ["Ge", 0.7528, 0.2463, 0.0893], ["Ge", 0.5083, 0.4963, 0.092], ["Ge", 0.7471, 0.7569, 0.0878], ["Ge", 0.1282, 0.3834, 0.0477], ["Ge", 0.3675, 0.1157, 0.0494], ["Ge", 0.1398, 0.8798, 0.0362], ["Ge", 0.3969, 0.6373, 0.052], ["Ge", 0.629, 0.3737, 0.0453], ["Ge", 0.8852, 0.1252, 0.0456], ["Ge", 0.6326, 0.8871, 0.0401], ["Ge", 0.8707, 0.6326, 0.0419], ["Ge", 0.9785, 0.2842, 0.0059], ["Ge", 0.2544, 0.028, 0.9892], ["Ge", 0.9923, 0.762, 0.9941], ["Ge", 0.2812, 0.4999, 0.0141], ["Ge", 0.4693, 0.2667, 0.0121], ["Ge", 0.7888, 0.9903, 0.9961], ["Ge", 0.512, 0.7496, 0.9992], ["Ge", 0.7539, 0.4954, 0.9982], ["O", 0.7615, 0.0697, 0.9486], ["Al", 0.0409, 0.5933, 0.5288], ["Al", 0.284, 0.8705, 0.7608], ["O", 0.8437, 0.2778, 0.7406], ["Al", 0.0458, 0.5426, 0.6121], ["Al", 0.9171, 0.0905, 0.5235], ["O", 0.2028, 0.1346, 0.7035], ["O", 0.2316, 0.1886, 0.5768], ["O", 0.9786, 0.052, 0.8118], ["Ge", 0.8925, 0.3613, 0.694], ["O", 0.5505, 0.5628, 0.4868], ["O", 0.1401, 0.9337, 0.7676], ["O", 0.8003, 0.773, 0.569], ["O", 0.0914, 0.4694, 0.9167], ["Al", 0.5489, 0.5238, 0.8387], ["Al", 0.9662, 0.8779, 0.9124], ["O", 0.7737, 0.3105, 0.6573], ["O", 0.7644, 0.8483, 0.8108], ["O", 0.1293, 0.6053, 0.4788], ["Ge", 0.4598, 0.2738, 0.9161], ["Ge", 0.6462, 0.6472, 0.917], ["O", 0.0617, 0.9975, 0.9231], ["Al", 0.3697, 0.9004, 0.5231], ["Al", 0.0873, 0.1547, 0.8328], ["O", 0.6345, 0.682, 0.9723], ["O", 0.3558, 0.4047, 0.5845], ["O", 0.0088, 0.4462, 0.51], ["O", 0.2937, 0.9797, 0.9365], ["O", 0.9971, 0.7648, 0.7927], ["Al", 0.1326, 0.999, 0.7161], ["O", 0.4302, 0.8979, 0.4732], ["Al", 0.706, 0.4108, 0.8973], ["O", 0.4201, 0.6234, 0.8287], ["Al", 0.3098, 0.7117, 0.8506], ["O", 0.7876, 0.6542, 0.8817], ["Al", 0.3245, 0.4029, 0.7999], ["O", 0.9794, 0.2549, 0.95], ["Al", 0.9016, 0.0071, 0.6758], ["O", 0.6598, 0.8764, 0.6227], ["O", 0.8454, 0.3833, 0.4607], ["Al", 0.0689, 0.4061, 0.7712], ["O", 0.0331, 0.2622, 0.7947], ["O", 0.4049, 0.2411, 0.72], ["O", 0.9311, 0.5633, 0.5736], ["O", 0.5517, 0.4255, 0.682], ["Al", 0.0445, 0.9067, 0.811], ["O", 0.8839, 0.8595, 0.6384], ["Al", 0.9952, 0.3539, 0.9051], ["O", 0.0339, 0.6699, 0.6496], ["Al", 0.7932, 0.9202, 0.597], ["O", 0.5523, 0.5424, 0.8957], ["O", 0.5633, 0.1192, 0.4751], ["O", 0.0149, 0.7309, 0.9353], ["O", 0.7031, 0.5439, 0.5556], ["O", 0.7748, 0.6526, 0.6424], ["O", 0.6118, 0.9563, 0.7588], ["O", 0.3455, 0.3782, 0.9117], ["Al", 0.5226, 0.8345, 0.5964], ["O", 0.868, 0.7248, 0.712], ["O", 0.3284, 0.8478, 0.8767], ["Al", 0.1459, 0.7691, 0.5548], ["O", 0.4998, 0.9556, 0.6929], ["O", 0.6378, 0.1795, 0.7037], ["O", 0.8671, 0.4082, 0.8831], ["Ge", 0.6855, 0.9983, 0.9066], ["Al", 0.9888, 0.3439, 0.5528], ["O", 0.1415, 0.6213, 0.5721], ["O", 0.0389, 0.0324, 0.4942], ["O", 0.3243, 0.2456, 0.7991], ["O", 0.5414, 0.1772, 0.787], ["O", 0.4135, 0.8044, 0.6331], ["Al", 0.9069, 0.6754, 0.7622], ["Al", 0.4865, 0.3793, 0.727], ["O", 0.8742, 0.3964, 0.9996], ["O", 0.0692, 0.8532, 0.8662], ["O", 0.2604, 0.8944, 0.7038], ["Al", 0.8831, 0.601, 0.678], ["O", 0.4168, 0.3368, 0.4735], ["O", 0.8158, 0.5809, 0.7927], ["O", 0.4576, 0.3963, 0.8313], ["O", 0.8561, 0.966, 0.5472], ["Al", 0.3421, 0.1895, 0.6696], ["Al", 0.8599, 0.2268, 0.6217], ["O", 0.626, 0.3727, 0.7582], ["O", 0.6175, 0.3445, 0.5989], ["O", 0.8779, 0.8739, 0.4646], ["O", 0.2352, 0.3007, 0.6534], ["Al", 0.0978, 0.637, 0.8042], ["O", 0.606, 0.7762, 0.8868], ["Al", 0.3957, 0.1413, 0.7635], ["Al", 0.1152, 0.2515, 0.684], ["Al", 0.1969, 0.9469, 0.8871], ["Al", 0.4235, 0.8914, 0.9205], ["O", 0.4134, 0.785, 0.96], ["O", 0.1705, 0.1529, 0.9756], ["O", 0.6954, 0.4613, 0.8437], ["O", 0.5889, 0.586, 0.7825], ["O", 0.1846, 0.4645, 0.8039], ["O", 0.4362, 0.1717, 0.8766], ["O", 0.0495, 0.9372, 0.6739], ["Al", 0.7441, 0.793, 0.8602], ["O", 0.629, 0.7457, 0.7061], ["O", 0.4623, 0.1929, 0.9635], ["O", 0.7339, 0.5078, 0.9423], ["Al", 0.5139, 0.2364, 0.5055], ["O", 0.8157, 0.8926, 0.8963], ["Al", 0.2302, 0.3317, 0.5982], ["Ge", 0.0369, 0.8203, 0.6381], ["O", 0.8453, 0.3189, 0.5741], ["O", 0.1907, 0.0524, 0.8484], ["Al", 0.6223, 0.6496, 0.5233], ["Al", 0.0704, 0.6198, 0.8983], ["O", 0.2666, 0.0149, 0.5336], ["O", 0.9545, 0.4757, 0.6558], ["O", 0.9752, 0.0768, 0.722], ["O", 0.3876, 0.3938, 0.9992], ["Al", 0.923, 0.1529, 0.7681], ["O", 0.3376, 0.0549, 0.6364], ["Al", 0.3549, 0.0804, 0.5785], ["Al", 0.4645, 0.2395, 0.8298], ["O", 0.1226, 0.8647, 0.5961], ["Al", 0.6139, 0.3043, 0.6578], ["O", 0.8133, 0.4957, 0.7151], ["Al", 0.4423, 0.6196, 0.7729], ["Al", 0.7454, 0.7958, 0.6716], ["Al", 0.4683, 0.3099, 0.5931], ["O", 0.0241, 0.5594, 0.7625], ["O", 0.8068, 0.159, 0.4976], ["O", 0.4745, 0.2316, 0.6412], ["O", 0.8408, 0.0729, 0.625], ["O", 0.7643, 0.951, 0.6945], ["O", 0.6671, 0.0398, 0.8549], ["Al", 0.842, 0.5388, 0.8469], ["O", 0.6109, 0.3029, 0.9111], ["O", 0.2449, 0.5685, 0.9672], ["O", 0.6465, 0.3217, 0.51], ["Al", 0.7056, 0.9887, 0.8039], ["O", 0.4513, 0.953, 0.5671], ["O", 0.1962, 0.2289, 0.4896], ["O", 0.5524, 0.969, 0.9304], ["Al", 0.6836, 0.2281, 0.7558], ["O", 0.0915, 0.3991, 0.5901], ["O", 0.2252, 0.6209, 0.8849], ["O", 0.0011, 0.5921, 0.8496], ["O", 0.3696, 0.995, 0.7705], ["O", 0.2608, 0.783, 0.5159], ["Al", 0.7091, 0.5056, 0.7597], ["O", 0.7427, 0.7272, 0.4948], ["O", 0.0164, 0.1903, 0.5476], ["O", 0.0705, 0.2313, 0.8821], ["Al", 0.6363, 0.0287, 0.7061], ["Al", 0.8663, 0.8199, 0.5214], ["O", 0.2287, 0.7316, 0.8025], ["O", 0.0546, 0.3574, 0.7186], ["Al", 0.1612, 0.13, 0.5294], ["Ge", 0.5374, 0.8415, 0.731], ["O", 0.7705, 0.1132, 0.7797], ["O", 0.0089, 0.7527, 0.525], ["O", 0.5394, 0.7435, 0.5525], ["Al", 0.2525, 0.4935, 0.9195], ["O", 0.9805, 0.2427, 0.6566], ["Al", 0.7978, 0.6307, 0.5883], ["O", 0.4572, 0.1947, 0.5542], ["O", 0.8987, 0.8834, 0.9752], ["Al", 0.0808, 0.147, 0.9306], ["Al", 0.7074, 0.3865, 0.5574], ["O", 0.3881, 0.4791, 0.7546], ["Al", 0.3644, 0.9189, 0.6627], ["O", 0.4165, 0.7646, 0.7532]]}, "structure_after_r2scan": {"lattice_angstrom": [[11.361, 0.0, 0.0], [0.0, 11.361, 0.0], [0.0, 0.0, 31.596]], "sites_fractional": [["Ge", 0.9877, 0.9736, 0.4437], ["Ge", 0.2758, 0.2629, 0.4464], ["Ge", 0.9917, 0.4667, 0.4496], ["Ge", 0.2209, 0.7087, 0.4616], ["Ge", 0.4956, 0.0027, 0.4447], ["Ge", 0.7776, 0.2466, 0.4451], ["Ge", 0.4913, 0.4662, 0.4505], ["Ge", 0.7659, 0.7646, 0.4405], ["Ge", 0.1373, 0.3751, 0.4037], ["Ge", 0.37, 0.1179, 0.4005], ["Ge", 0.1336, 0.8541, 0.4087], ["Ge", 0.3693, 0.6109, 0.4115], ["Ge", 0.6275, 0.3592, 0.4056], ["Ge", 0.8827, 0.1146, 0.3993], ["Ge", 0.6227, 0.8787, 0.402], ["Ge", 0.8829, 0.6145, 0.4054], ["Ge", 0.0062, 0.2501, 0.3591], ["Ge", 0.2425, 0.9914, 0.3596], ["Ge", 0.0005, 0.7461, 0.3601], ["Ge", 0.2502, 0.5054, 0.3588], ["Ge", 0.4976, 0.2466, 0.3588], ["Ge", 0.7493, 0.998, 0.3569], ["Ge", 0.4933, 0.744, 0.3623], ["Ge", 0.7476, 0.4956, 0.361], ["Ge", 0.125, 0.125, 0.3146], ["Ge", 0.375, 0.375, 0.3146], ["Ge", 0.125, 0.625, 0.3146], ["Ge", 0.375, 0.875, 0.3146], ["Ge", 0.625, 0.125, 0.3146], ["Ge", 0.875, 0.375, 0.3146], ["Ge", 0.625, 0.625, 0.3146], ["Ge", 0.875, 0.875, 0.3146], ["Ge", 0.0, 0.0, 0.2697], ["Ge", 0.25, 0.25, 0.2697], ["Ge", 0.0, 0.5, 0.2697], ["Ge", 0.25, 0.75, 0.2697], ["Ge", 0.5, 0.0, 0.2697], ["Ge", 0.75, 0.25, 0.2697], ["Ge", 0.5, 0.5, 0.2697], ["Ge", 0.75, 0.75, 0.2697], ["Ge", 0.125, 0.375, 0.2247], ["Ge", 0.375, 0.125, 0.2247], ["Ge", 0.125, 0.875, 0.2247], ["Ge", 0.375, 0.625, 0.2247], ["Ge", 0.625, 0.375, 0.2247], ["Ge", 0.875, 0.125, 0.2247], ["Ge", 0.625, 0.875, 0.2247], ["Ge", 0.875, 0.625, 0.2247], ["Ge", 0.0, 0.25, 0.1798], ["Ge", 0.25, 0.0, 0.1798], ["Ge", 0.0, 0.75, 0.1798], ["Ge", 0.25, 0.5, 0.1798], ["Ge", 0.5, 0.25, 0.1798], ["Ge", 0.75, 0.0, 0.1798], ["Ge", 0.5, 0.75, 0.1798], ["Ge", 0.75, 0.5, 0.1798], ["Ge", 0.125, 0.125, 0.1348], ["Ge", 0.375, 0.375, 0.1348], ["Ge", 0.125, 0.625, 0.1348], ["Ge", 0.375, 0.875, 0.1348], ["Ge", 0.625, 0.125, 0.1348], ["Ge", 0.875, 0.375, 0.1348], ["Ge", 0.625, 0.625, 0.1348], ["Ge", 0.875, 0.875, 0.1348], ["Ge", 0.0071, 0.9957, 0.0875], ["Ge", 0.2422, 0.2513, 0.0916], ["Ge", 0.9946, 0.5079, 0.0888], ["Ge", 0.2488, 0.7577, 0.0885], ["Ge", 0.5008, 0.0006, 0.0902], ["Ge", 0.7502, 0.2484, 0.09], ["Ge", 0.5061, 0.4978, 0.0917], ["Ge", 0.7444, 0.7597, 0.0884], ["Ge", 0.1268, 0.3836, 0.0468], ["Ge", 0.3644, 0.1194, 0.0497], ["Ge", 0.1362, 0.8821, 0.0353], ["Ge", 0.3922, 0.638, 0.0515], ["Ge", 0.6264, 0.3728, 0.0446], ["Ge", 0.8807, 0.1272, 0.046], ["Ge", 0.6269, 0.8897, 0.041], ["Ge", 0.8655, 0.6353, 0.0424], ["Ge", 0.9735, 0.2862, 0.0066], ["Ge", 0.247, 0.0364, 0.9898], ["Ge", 0.9828, 0.767, 0.995], ["Ge", 0.2795, 0.5, 0.0132], ["Ge", 0.4645, 0.269, 0.0116], ["Ge", 0.7809, 0.9945, 0.9971], ["Ge", 0.5046, 0.7558, 0.9998], ["Ge", 0.7533, 0.4955, 0.9998], ["O", 0.7487, 0.0724, 0.9497], ["Al", 0.0207, 0.5943, 0.5289], ["Al", 0.2692, 0.8757, 0.7607], ["O", 0.8293, 0.28, 0.7409], ["Al", 0.0297, 0.5446, 0.612], ["Al", 0.8981, 0.0983, 0.5212], ["O", 0.1858, 0.1369, 0.7036], ["O", 0.2139, 0.1891, 0.5754], ["O", 0.9651, 0.054, 0.8123], ["Ge", 0.8768, 0.3641, 0.6944], ["O", 0.5376, 0.5747, 0.4845], ["O", 0.1242, 0.9349, 0.768], ["O", 0.7906, 0.7788, 0.5692], ["O", 0.0742, 0.4713, 0.9182], ["Al", 0.5364, 0.5285, 0.8392], ["Al", 0.9539, 0.8815, 0.9135], ["O", 0.7568, 0.3143, 0.6584], ["O", 0.7522, 0.8549, 0.8117], ["O", 0.1149, 0.6015, 0.4782], ["Ge", 0.4444, 0.2769, 0.9169], ["Ge", 0.6382, 0.6546, 0.9181], ["O", 0.0507, 0.9998, 0.9245], ["Al", 0.3518, 0.9021, 0.5215], ["Al", 0.0714, 0.1578, 0.8337], ["O", 0.6295, 0.698, 0.9718], ["O", 0.3384, 0.4031, 0.5838], ["O", 0.9824, 0.4499, 0.5082], ["O", 0.2822, 0.9846, 0.9373], ["O", 0.9821, 0.7648, 0.793], ["Al", 0.1155, 0.0011, 0.7163], ["O", 0.4138, 0.896, 0.4718], ["Al", 0.6851, 0.4212, 0.8991], ["O", 0.4071, 0.6279, 0.8306], ["Al", 0.2936, 0.7139, 0.8517], ["O", 0.7761, 0.6573, 0.8822], ["Al", 0.3098, 0.407, 0.8016], ["O", 0.9662, 0.2532, 0.951], ["Al", 0.8857, 0.0092, 0.6756], ["O", 0.6439, 0.8799, 0.622], ["O", 0.8641, 0.3764, 0.4416], ["Al", 0.0543, 0.4073, 0.7715], ["O", 0.019, 0.2633, 0.7946], ["O", 0.3878, 0.2447, 0.7205], ["O", 0.9146, 0.5661, 0.5738], ["O", 0.5357, 0.4307, 0.6841], ["Al", 0.0258, 0.9067, 0.8108], ["O", 0.8679, 0.8647, 0.6384], ["Al", 0.976, 0.3559, 0.907], ["O", 0.0171, 0.6732, 0.6488], ["Al", 0.7775, 0.9264, 0.5963], ["O", 0.548, 0.5446, 0.8969], ["O", 0.551, 0.1128, 0.4776], ["O", 0.0037, 0.7346, 0.9363], ["O", 0.6889, 0.5499, 0.5563], ["O", 0.7583, 0.657, 0.6425], ["O", 0.5976, 0.9586, 0.7597], ["O", 0.3264, 0.377, 0.9113], ["Al", 0.506, 0.8364, 0.5962], ["O", 0.8541, 0.7268, 0.7123], ["O", 0.3128, 0.8496, 0.8781], ["Al", 0.1295, 0.7697, 0.5534], ["O", 0.4844, 0.9583, 0.6938], ["O", 0.6219, 0.1829, 0.7047], ["O", 0.8493, 0.4128, 0.8851], ["Ge", 0.6728, 0.0003, 0.9077], ["Al", 0.9684, 0.3475, 0.552], ["O", 0.1248, 0.6225, 0.5711], ["O", 0.0226, 0.0344, 0.4941], ["O", 0.3118, 0.2502, 0.8], ["O", 0.527, 0.1801, 0.7873], ["O", 0.3978, 0.8084, 0.6333], ["Al", 0.8933, 0.675, 0.7622], ["Al", 0.4709, 0.3823, 0.7285], ["O", 0.883, 0.4095, 0.9979], ["O", 0.0543, 0.8592, 0.8662], ["O", 0.2454, 0.8984, 0.704], ["Al", 0.8654, 0.6036, 0.6782], ["O", 0.4081, 0.3325, 0.4729], ["O", 0.8008, 0.5835, 0.7933], ["O", 0.4442, 0.4009, 0.8325], ["O", 0.8345, 0.974, 0.545], ["Al", 0.326, 0.1931, 0.6697], ["Al", 0.8414, 0.2307, 0.6223], ["O", 0.6112, 0.3757, 0.7596], ["O", 0.6005, 0.3513, 0.6014], ["O", 0.868, 0.8769, 0.4638], ["O", 0.217, 0.3009, 0.6524], ["Al", 0.0832, 0.6371, 0.8049], ["O", 0.5941, 0.779, 0.8863], ["Al", 0.3806, 0.1452, 0.7642], ["Al", 0.0983, 0.2536, 0.6838], ["Al", 0.1827, 0.9511, 0.8878], ["Al", 0.4088, 0.8947, 0.9217], ["O", 0.4008, 0.7897, 0.962], ["O", 0.161, 0.1588, 0.9754], ["O", 0.6811, 0.4629, 0.8439], ["O", 0.5735, 0.5907, 0.7832], ["O", 0.1689, 0.4663, 0.8048], ["O", 0.4292, 0.175, 0.8768], ["O", 0.0352, 0.9405, 0.673], ["Al", 0.7326, 0.7963, 0.8605], ["O", 0.6137, 0.7491, 0.7058], ["O", 0.44, 0.1939, 0.9637], ["O", 0.7234, 0.5139, 0.9449], ["Al", 0.5093, 0.2344, 0.5069], ["O", 0.803, 0.8951, 0.8974], ["Al", 0.2121, 0.332, 0.5972], ["Ge", 0.0209, 0.8232, 0.6375], ["O", 0.8268, 0.3219, 0.5748], ["O", 0.1789, 0.0628, 0.8516], ["Al", 0.6104, 0.6527, 0.5231], ["Al", 0.0541, 0.6209, 0.8993], ["O", 0.2497, 0.0167, 0.5317], ["O", 0.9379, 0.4789, 0.656], ["O", 0.9589, 0.0764, 0.7224], ["O", 0.3933, 0.402, 0.9981], ["Al", 0.9084, 0.1548, 0.7684], ["O", 0.3222, 0.058, 0.6361], ["Al", 0.3381, 0.0813, 0.5776], ["Al", 0.4523, 0.2442, 0.83], ["O", 0.1031, 0.8663, 0.5943], ["Al", 0.596, 0.3111, 0.6586], ["O", 0.7971, 0.4988, 0.7157], ["Al", 0.4261, 0.6239, 0.7744], ["Al", 0.7282, 0.8006, 0.6708], ["Al", 0.4534, 0.3112, 0.5925], ["O", 0.0095, 0.5598, 0.7631], ["O", 0.7978, 0.1813, 0.4943], ["O", 0.4575, 0.237, 0.6419], ["O", 0.8238, 0.0762, 0.6246], ["O", 0.7477, 0.9545, 0.6944], ["O", 0.6566, 0.0462, 0.8564], ["Al", 0.8278, 0.5394, 0.8474], ["O", 0.5948, 0.311, 0.9159], ["O", 0.2366, 0.5685, 0.967], ["O", 0.616, 0.3394, 0.5146], ["Al", 0.6904, 0.9938, 0.805], ["O", 0.4317, 0.9515, 0.5662], ["O", 0.1809, 0.2279, 0.4867], ["O", 0.54, 0.9693, 0.9312], ["Al", 0.67, 0.232, 0.7563], ["O", 0.0738, 0.4012, 0.5889], ["O", 0.2086, 0.6217, 0.8854], ["O", 0.9864, 0.5937, 0.8503], ["O", 0.354, 0.9994, 0.7714], ["O", 0.2457, 0.7812, 0.5147], ["Al", 0.6932, 0.5092, 0.7605], ["O", 0.7325, 0.7305, 0.4946], ["O", 1.0, 0.1957, 0.5452], ["O", 0.0509, 0.2355, 0.8825], ["Al", 0.6205, 0.0325, 0.707], ["Al", 0.852, 0.8251, 0.521], ["O", 0.2136, 0.7309, 0.8034], ["O", 0.0396, 0.3599, 0.7187], ["Al", 0.1444, 0.1325, 0.5279], ["Ge", 0.5233, 0.8441, 0.7317], ["O", 0.7561, 0.1172, 0.7806], ["O", 0.9934, 0.7533, 0.5232], ["O", 0.5288, 0.7451, 0.5531], ["Al", 0.2348, 0.4932, 0.9196], ["O", 0.9632, 0.2448, 0.6568], ["Al", 0.7825, 0.6365, 0.5885], ["O", 0.4433, 0.1921, 0.5551], ["O", 0.8894, 0.8874, 0.9758], ["Al", 0.0702, 0.1501, 0.9305], ["Al", 0.6871, 0.3923, 0.5588], ["O", 0.3727, 0.483, 0.7563], ["Al", 0.3495, 0.9228, 0.663], ["O", 0.4015, 0.7686, 0.754]]}, "definitions": "The barrier for holes is the channel's valence edge less the insulator's, and that for electrons is the insulator's conduction edge less the channel's. By our own rule, the glass's valence edge passes over one filled level for every 20 anions, which in oxides usually puts it 0.2 to 0.7 eV under the highest, and with nitrogen can put it further. Its conduction edge passes over up to as many empty levels that are spread over fewer than ten atoms.", "run_times": ["r²SCAN and HSE06 on the channel's crystal in our DFT code (8 atoms): 44 s on 16 vCPUs (Intel Xeon).", "melt, quench and vibrations of the glass with PET-MAD, 6 runs (125 atoms): 2,701 to 3,593 s each on 4 vCPUs (AMD EPYC).", "r²SCAN relaxation of the glass in our DFT code, 6 runs (125 atoms): 142 to 636 s each on 16 vCPUs (AMD EPYC, Intel Xeon).", "levels of the glass in our DFT code, once with HSE06 and twice with dielectric-dependent PBE0, 6 runs (125 atoms): 190 to 408 s each on 16 vCPUs (AMD EPYC, Intel Xeon).", "melt and quench of the insulator on the channel with PET-MAD, 10 runs (257 atoms): 983 to 1,612 s each on 16 vCPUs (AMD EPYC).", "r²SCAN relaxation of the stack in our DFT code, 10 runs (257 atoms): 194 to 451 s each on 16 vCPUs (AMD EPYC, Intel Xeon)."]}